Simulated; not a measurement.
{"formula": "Cs3UF7", "space_group": "Cm", "property": "band gap", "method": {"name": "HSE06, without phonons or spin–orbit coupling", "program": "dft", "known_error": "We have no test on such magnets, and in our tests on four magnetic dioxides of actinides HSE06 missed the measured gap by 0.3 eV on average."}, "notes": ["Spin–orbit coupling, which is left out, splits a partly filled f shell, and may change this gap markedly.", "Coordinates of k are in the reciprocal axes of the conventional cell.", "The remaining notes are on the crystal's structure and ground state.", "The ground state's moments on uranium are the spins alone, without the orbital moments that spin–orbit coupling brings. The real moments on uranium, and their order, may be quite different, or they may vanish.", "r²SCAN+U can choose the wrong magnetic order, or give one to a crystal that really has none."], "caution": "The crystal's structure or ground state is in some doubt; see the notes after the results.", "values": {"band_gap_eV": 3.69, "gap_type": "direct", "valence_top_at": "zone-boundary point k = (0, 0, 0.5)", "conduction_bottom_at": "zone-boundary point k = (0, 0, 0.5)", "least_direct_gap_eV": 3.69, "band_gap_with_spin_orbit_eV": null, "sizes_of_the_largest_moments_within_atomic_spheres_μB": {"U": 1.67}}, "structure": {"cell": {"a": 9.85, "b": 9.151, "c": 7.52, "beta": 129.13}, "sites": [["Cs", "2a", 0, 0, 0], ["Cs", "4b", 0.015, 0.2654, 0.5725], ["U", "2a", 0.5519, 0, 0.1186], ["F", "2a", 0.3799, 0, 0.2128], ["F", "2a", 0.7049, 0, 0.9965], ["F", "2a", 0.8253, 0, 0.4851], ["F", "4b", 0.1168, 0.2718, 0.2638], ["F", "4b", 0.3777, 0.1545, 0.8235]], "relaxed_in": "r²SCAN+U (U = 1 eV on uranium)", "starting_structure": "a calculated one from the Alexandria database"}, "ground_state": {"method": "r²SCAN+U", "program": "dft", "energy_above_hull_meV_per_atom": 14, "band_gap_eV": 2.1, "band_gap_with_spin_orbit_eV": 1.81, "magnetic_order": "ferromagnetic", "kind_of_order_is_decided_in_this_method": false}, "notes_on_the_results": {"notes": ["Both edges belong to the majority spin.", "The conduction bands are as low at a point near k = (0.4, 0, 0.3), to within 0.01 eV.", "HSE06 with spin–orbit coupling isn't set up here for magnets. The change that the coupling makes in r²SCAN+U would leave a gap of 3.41 eV, but what it does to this partly filled shell there needn't hold in HSE06.", "The remaining notes are on the crystal's structure and ground state.", "The magnetic order is undecided, since the lowest states are too close to rank with confidence."]}, "run_times": {"this_property": ["HSE06 single point with band energies, 2 runs (11 atoms, 3×3×3 k-mesh, bands at 6 k-points, spin-polarised): 3.7 to 5.1 min each on 16 vCPUs (Intel Xeon).", "PBEsol+U single point, 2 runs (11 atoms, 12 k-points, spin-polarised): 15 to 31 s each on 4 vCPUs (Intel Xeon).", "PBEsol+U search for the lowest filling of the orbitals (11 atoms, 12 k-points, spin-polarised, light settings): 56 s on 4 vCPUs (Intel Xeon).", "Together these used 2.5 vCPU-hours."]}}